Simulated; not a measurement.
{"formula": "Ba2TiMoO6", "space_group": "I4/mmm", "property": "band gap", "method": {"name": "HSE06, without phonons or spin–orbit coupling", "program": "dft", "known_error": "In our one test on a magnet of a 4d or 5d metal HSE06's gap was about 2 eV wider than the measured one, and in 44 magnetic insulators of 3d metals it missed by 0.7 eV on average."}, "notes": ["Whether the gap is direct is judged in the zone of the magnetic cell, which is twice as large as the crystal's primitive cell and folds its bands.", "An atomic sphere holds only a third to three quarters of a 4d or 5d ion's spin.", "The remaining notes are on the crystal's structure and ground state.", "The gap in r²SCAN+U may be too narrow, but a U on Mo or W can also open a gap in a crystal that is really a metal.", "r²SCAN+U can choose the wrong magnetic order, or give one to a crystal that really has none.", "With a U, an order of the d orbitals can distort a crystal far more than it really does."], "caution": "Some of these results are doubtful; see the notes after them.", "structure": {"cell": {"a": 5.681, "c": 8.179}, "sites": [["Ba", "4d", 0, 0.5, 0.25], ["Ti", "2a", 0, 0, 0], ["Mo", "2b", 0, 0, 0.5], ["O", "4e", 0, 0, 0.241], ["O", "8h", 0.2487, 0.2487, 0]], "relaxed_in": "r²SCAN+U (U = 1.4 eV on Ti and 2.7 eV on Mo)", "starting_structure": "a calculated one from the Open Quantum Materials Database"}, "values": {"band_gap_eV": 0.47, "gap_type": "indirect", "least_direct_gap_eV": 0.56, "sizes_of_the_largest_moments_within_atomic_spheres_μB": {"Mo": 1.01}}, "ground_state": {"method": "r²SCAN+U", "program": "dft", "energy_above_hull_meV_per_atom": 6, "band_gap_eV": 0.41, "magnetic_order": "antiferromagnetic"}, "notes_on_the_results": {"notes": ["HSE06 can hold up moments and open a false gap in a compound of a 4d or 5d metal that is really a metal, as many ruthenates and molybdates are.", "The remaining notes are on the crystal's structure and ground state.", "The crystal's relaxation began in space group Fm-3m with 10 atoms in the primitive cell, and didn't keep that symmetry."]}, "run_times": {"this_property": ["HSE06 single point with band energies, 2 runs (20 atoms, 32 k-points, bands at 1 k-point, spin-polarised): 23 to 26 s each on 16 vCPUs (AMD EPYC).", "PBEsol+U single point, 5 runs (20 atoms, 18 k-points, spin-polarised): 8 to 11 s each on 4 vCPUs (AMD EPYC), summing to 50 s.", "PBEsol+U search for the lowest filling of the orbitals (20 atoms, 18 k-points, spin-polarised, light settings): 51 s on 4 vCPUs (AMD EPYC).", "Together these used 20 vCPU-minutes."]}}